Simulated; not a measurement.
{"material": "amorphous Si₆₃Al₃₇ oxide", "family": "silicate glasses and oxynitrides", "design": {"base": "Si", "second": "Al", "second_percent": 37, "third": null, "third_percent": 0, "fourth": null, "fourth_percent": 0, "nitrogen": 0}, "nominal_atomic_percent": {"Al": 13.14, "O": 64.48, "Si": 22.38}, "method": "One cell of this glass, which learned potentials quenched from the melt and DFT then relaxed. One cell's values scatter about the glass's. Springs kept the hot anions from pairing. So fast a quench leaves more disorder than a real glass has, and the composition may really crystallise or unmix. VASP then calculated the cells in r²SCAN+rVV10 at one k-point, without spin. A cell counts as relaxed if no force is over 0.15 eV/Å. A learned potential proposes how the ions follow a strain or a field, and directions in which it slides are pinned. That can leave one cell's modulus a fifth too high. The moduli are Voigt's averages, an upper bound. Neighbours are counted within 1.32 times the cation's usual distance to its three nearest anions, and their means are over the cations. The mean bond length averages each kind of bond's median. The formation energy is from the elements' crystals and molecules, whose runs had their own cutoff and k-meshes, with no correction. The electrons' responses are plain r²SCAN's. The spectrum is of independent electrons on a finer mesh, with the empty bands raised by HSE06's shift. Tauc's line is fitted where α is 30,000 to 200,000 per cm, and no gap is given where it ends well below the cells' lowest transitions. The index is at 633 nm, from ε∞ in a finite field, with that spectrum's dispersion.", "check_against_measurements": {"summary": "Against measurements on dense films and bulk glasses of oxides and oxynitrides, this method's mean error, and its root-mean-square error in a change, were: density 1% low and 5% (45 cases); Young's modulus 18% low and 21% (29 cases); index 1% high and 3% (34 cases); dielectric constant κ 3% low and 37% (76 cases); Tauc gap 13% low and 23% (31 cases, and 1 with no value). Over amorphous materials of all sorts, they were 1% high and 2% for 50 bond lengths, and 1% high and 13% for 53 coordination numbers. No formation energy or thermal conductivity was compared.", "properties": {"density": {"bar": "met", "least_change_taken_as_resolved": "12%"}, "Young's modulus": {"bar": "missed, with an error in a change of 21% (23% among films), against a bar of 11% and 64% for predicting no change", "least_change_taken_as_resolved": "26%"}, "refractive index": {"bar": "missed, with an error in a change of 4.1% among films, against a bar of 3.5% and 19% for predicting no change", "least_change_taken_as_resolved": "7%"}, "dielectric constant κ": {"bar": "missed, with an error in a change of 37% (45% among films), against a bar of 15% and 90% for predicting no change", "least_change_taken_as_resolved": "57%"}, "Tauc gap": {"bar": "missed, with an error in a change of 23%, against a bar of 9% and 39% for predicting no change", "least_change_taken_as_resolved": "26%"}, "mean bond length": {"bar": "missed, with an error in a change of 2.7% among films, against a bar of 2% and 22% for predicting no change", "least_change_taken_as_resolved": "4%"}, "mean coordination number": {"bar": "missed, with an error in a change of 13% (15% among films), against a bar of 10% and 69% for predicting no change", "least_change_taken_as_resolved": "17%"}}}, "atoms_in_the_cell": {"Al": 12, "O": 62, "Si": 22}, "density_g_per_cm3": 2.387, "youngs_modulus_gpa": 86.087, "mean_coordination": 4.118, "mean_bond_length_angstrom": 1.681, "formation_energy_ev_per_atom": -3.023, "static_dielectric_constant": 4.739, "refractive_index": 1.507, "tauc_gap_ev": 6.724, "bulk_modulus_gpa": 54.51, "shear_modulus_gpa": 34.802, "electronic_dielectric_constant": 2.245, "hse06_gap_between_levels_at_gamma_ev": 5.995, "failures": [], "structure_from_the_learned_potential": {"cubic_cell_side_angstrom": 11.069, "positions_angstrom": {"Al": [[4.631, 5.51, 8.037], [5.536, 9.89, 5.282], [3.817, 7.955, 3.885], [2.83, 7.88, 6.832], [0.296, 1.514, 8.965], [10.889, 10.534, 3.376], [8.244, 5.992, 7.159], [3.15, 10.217, 9.432], [5.435, 6.498, 5.596], [6.242, 3.868, 3.607], [3.185, 2.908, 8.061], [4.843, 3.146, 5.82]], "O": [[6.385, 8.519, 9.321], [8.826, 6.739, 3.459], [3.432, 8.265, 2.267], [0.326, 5.107, 8.572], [9.956, 7.976, 9.822], [1.588, 2.822, 8.939], [8.046, 8.65, 0.384], [4.446, 3.749, 4.11], [8.186, 4.057, 3.455], [6.484, 5.61, 4.284], [10.754, 1.407, 7.299], [4.014, 10.651, 4.843], [2.574, 9.189, 8.027], [6.193, 10.428, 0.112], [6.819, 1.052, 9.301], [0.057, 5.21, 5.876], [8.311, 0.881, 0.443], [1.415, 7.016, 7.177], [3.03, 5.018, 2.151], [9.863, 6.935, 7.442], [5.89, 9.602, 6.975], [10.22, 8.957, 3.194], [10.61, 1.576, 10.521], [10.277, 0.008, 4.955], [8.613, 5.278, 5.687], [10.556, 0.207, 1.818], [6.731, 11.045, 4.798], [3.319, 2.625, 6.416], [8.38, 1.373, 6.351], [4.342, 0.176, 8.815], [3.932, 6.249, 4.352], [5.264, 4.764, 6.537], [8.117, 6.21, 10.704], [1.492, 0.086, 8.952], [10.098, 7.133, 1.25], [1.575, 10.509, 3.622], [2.66, 8.567, 5.173], [5.798, 1.472, 6.881], [0.424, 6.744, 3.642], [4.273, 6.975, 7.051], [6.414, 2.639, 4.907], [1.753, 4.724, 10.857], [1.679, 10.776, 6.235], [9.633, 2.559, 1.881], [10.688, 4.443, 3.282], [1.962, 4.588, 4.428], [5.762, 5.792, 9.294], [5.972, 4.001, 1.959], [4.715, 2.694, 8.828], [6.906, 7.149, 6.908], [5.749, 1.83, 0.515], [8.107, 4.94, 8.468], [3.352, 6.674, 0.136], [10.966, 9.376, 7.762], [9.99, 2.488, 4.716], [5.373, 8.202, 4.712], [8.403, 9.033, 7.846], [5.476, 8.023, 0.661], [3.285, 9.285, 10.839], [4.262, 4.081, 0.056], [6.923, 3.88, 10.6], [3.018, 4.742, 8.47]], "Si": [[9.844, 1.262, 0.866], [2.464, 10.261, 4.893], [3.352, 4.868, 3.71], [9.071, 7.447, 0.045], [9.803, 8.414, 8.288], [6.833, 0.814, 10.922], [5.707, 3.451, 0.504], [1.277, 10.179, 7.644], [9.651, 3.224, 3.328], [3.154, 5.137, 0.557], [5.444, 1.293, 8.489], [3.851, 8.118, 0.727], [0.213, 6.023, 7.23], [6.94, 1.267, 5.691], [8.119, 5.547, 4.221], [6.816, 8.607, 7.767], [10.195, 7.438, 2.868], [1.603, 4.455, 9.294], [6.541, 8.891, 10.905], [0.517, 5.27, 4.316], [9.938, 1.272, 5.86], [7.203, 5.222, 9.762]]}}, "structure_relaxed_by_dft": {"cubic_cell_side_angstrom": 11.038, "positions_angstrom": {"Al": [[4.625, 5.505, 8.033], [5.539, 9.866, 5.253], [3.796, 7.923, 3.885], [2.828, 7.872, 6.819], [0.297, 1.524, 8.946], [10.872, 10.518, 3.367], [8.222, 5.963, 7.126], [3.124, 10.192, 9.413], [5.416, 6.481, 5.593], [6.22, 3.866, 3.592], [3.164, 2.917, 8.036], [4.848, 3.131, 5.826]], "O": [[6.35, 8.468, 9.296], [8.789, 6.742, 3.41], [3.407, 8.223, 2.269], [0.316, 5.122, 8.573], [9.963, 7.947, 9.785], [1.574, 2.828, 8.911], [8.035, 8.599, 0.373], [4.443, 3.735, 4.117], [8.141, 4.064, 3.426], [6.448, 5.612, 4.267], [10.736, 1.406, 7.283], [4.026, 10.647, 4.826], [2.557, 9.171, 8.011], [6.167, 10.376, 0.105], [6.797, 1.037, 9.259], [0.051, 5.151, 5.884], [8.279, 0.855, 0.434], [1.413, 6.998, 7.131], [3.036, 5.008, 2.159], [9.831, 6.92, 7.407], [5.889, 9.596, 6.947], [10.213, 8.94, 3.186], [10.565, 1.599, 10.488], [10.255, 0.008, 4.946], [8.599, 5.287, 5.641], [10.536, 0.232, 1.819], [6.734, 11.021, 4.761], [3.304, 2.631, 6.393], [8.356, 1.351, 6.368], [4.319, 0.163, 8.775], [3.892, 6.227, 4.382], [5.258, 4.755, 6.536], [8.141, 6.159, 10.664], [1.484, 0.099, 8.945], [10.115, 7.104, 1.24], [1.582, 10.517, 3.609], [2.658, 8.569, 5.165], [5.77, 1.485, 6.844], [0.42, 6.718, 3.665], [4.271, 6.969, 7.052], [6.421, 2.643, 4.888], [1.728, 4.692, 10.857], [1.704, 10.788, 6.225], [9.562, 2.564, 1.861], [10.646, 4.428, 3.271], [1.943, 4.534, 4.418], [5.773, 5.762, 9.277], [5.942, 3.988, 1.946], [4.693, 2.687, 8.8], [6.889, 7.125, 6.89], [5.714, 1.807, 0.502], [8.109, 4.893, 8.425], [3.333, 6.645, 0.119], [10.93, 9.373, 7.723], [9.914, 2.482, 4.702], [5.354, 8.177, 4.702], [8.376, 9.017, 7.844], [5.462, 7.971, 0.679], [3.274, 9.255, 10.814], [4.243, 4.059, 0.041], [6.922, 3.838, 10.57], [3.01, 4.747, 8.466]], "Si": [[9.801, 1.267, 0.86], [2.474, 10.266, 4.877], [3.337, 4.841, 3.72], [9.08, 7.409, 0.037], [9.783, 8.394, 8.255], [6.801, 0.793, 10.882], [5.686, 3.429, 0.493], [1.272, 10.177, 7.619], [9.594, 3.222, 3.309], [3.141, 5.112, 0.563], [5.418, 1.283, 8.454], [3.834, 8.081, 0.729], [0.211, 6.009, 7.211], [6.931, 1.269, 5.667], [8.083, 5.559, 4.183], [6.793, 8.583, 7.748], [10.184, 7.421, 2.857], [1.59, 4.455, 9.287], [6.523, 8.838, 10.881], [0.505, 5.234, 4.322], [9.907, 1.268, 5.852], [7.214, 5.178, 9.73]]}}, "run_times": ["melt and quench on the learned potential PET-MAD-S 1.6 (with VASP's single points, to correct its pressure), 5 runs (96 to 104 atoms): 5,794 to 7,646 s each on 4 vCPUs (AMD EPYC).", "r²SCAN+rVV10 relaxation in VASP, 6 runs (96 to 104 atoms): 206 to 444 s each on 16 vCPUs (AMD EPYC, Intel Xeon).", "r²SCAN response to a field in VASP, 4 runs (96 to 104 atoms): 847 to 1,836 s each on 16 vCPUs (AMD EPYC, Intel Xeon).", "r²SCAN+rVV10 force constants in VASP, 4 runs (96 to 104 atoms): 423 to 668 s each on 16 vCPUs (AMD EPYC, Intel Xeon).", "r²SCAN+rVV10 elastic constants in VASP, 6 runs (96 to 104 atoms): 647 to 1,533 s each on 16 vCPUs (AMD EPYC, Intel Xeon).", "HSE06 levels in VASP, 4 runs (96 to 104 atoms): 106 to 157 s each on 16 vCPUs (AMD EPYC, Intel Xeon).", "r²SCAN optical spectrum in VASP, 4 runs (96 to 104 atoms): 312 to 807 s each on 16 vCPUs (AMD EPYC, Intel Xeon).", "r²SCAN response to a field in VASP (again, by damped steps, as the Born charges had missed their sum rule), 2 runs (96 to 101 atoms): 926 to 1,454 s each on 16 vCPUs (AMD EPYC, Intel Xeon).", "melt and quench on the learned potential PET-MAD-S 1.6 (101 atoms): 3,654 s on 4 vCPUs (Intel Xeon)."]}